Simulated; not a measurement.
{"formula": "Sr2MnTiO6", "space_group": "Fm-3m", "property": "lattice thermal conductivity", "of": {"temperature_K": 600}, "method": {"name": "the phonons' Boltzmann equation with three-phonon, four-phonon and isotope scattering but none by spins, and wave-like tunnelling between branches, on forces from r²SCAN+U", "program": "The DFT code, phono3py 4.13 and FourPhonon 1.3, with our own scripts for the force constants", "known_error": "In our test of r²SCAN near 300 K on 7 crystals with such strongly damped phonons, it was typically a factor of 1.4 from the measured value, and mostly too low. None of those was a metal or a magnet, or held hydrogen."}, "notes": ["The crystal is taken as perfectly ordered, and any mixing of its elements on one kind of site, as in a solid solution, would usually lower the conductivity, and greatly if their masses differ widely.", "The conductivity is a mean over directions, for the perfect lattice as it is at 0 K, whether or not that survives to this temperature.", "The force constants were fitted to the forces in 26 randomly displaced supercells, with Born charges found by perturbation theory with PBEsol+U, on the crystal as relaxed in that, with a U of 3.9 eV on Mn.", "The strongest bonds set the cubic forces' share, which says little of a loosely held atom.", "The carriers' medians are weighted by the heat that each mode carries, and that of the free path needn't be the product of the other two. These medians follow whichever modes still carry the heat, so more scattering can raise them.", "Branches are counted from the lowest at each wavevector.", "The phonons' mesh has 729 wavevectors, and a listed mode's share of the heat is that of all its equivalent wavevectors together. The modes nearest Γ also stand for the longer waves that the mesh misses, so their shares, and those of the lowest frequencies, depend on the mesh. The four-phonon rates are sampled at random, so the lifetime and share of a mode that is scattered mostly that way can be far off.", "Tunnelling between branches is in the conductivity, and is left out of the shares of the heat and of the medians.", "The heat capacity and the diffusivity too are the vibrations' alone.", "Wavevectors q are in the reciprocal axes of the conventional cell.", "The remaining notes are on the crystal's structure and ground state.", "In our tests on oxides, the gap in r²SCAN with a U missed measured ones by 0.5 eV on average, and was about as often too wide as too narrow.", "r²SCAN+U can choose the wrong magnetic order, or give one to a crystal that really has none."], "caution": "Some of these results are doubtful; see the notes after them.", "values": {"conductivity_W_per_m_K": 5.2, "isotopically_pure_conductivity_W_per_m_K": 5.2, "conductivity_in_100_nm_grains_W_per_m_K": 4.6, "frequency_below_which_heat_is_carried_in_100_nm_grains_cm-1": {"50%": 179, "90%": 385}, "percent_of_heat_by_the_lowest_three_branches_in_100_nm_grains": 36, "lattice_thermal_diffusivity_mm2_per_s": 1.5, "isochoric_heat_capacity_MJ_per_m3_K": 3.39, "heat_carriers": {"median_free_path_nm": 2.4, "median_speed_km_per_s": 4.1, "median_lifetime_ps": 0.65, "percent_of_heat_capacity_that_carries_half_the_heat": 5.3}, "frequency_below_which_heat_is_carried_cm-1": {"50%": 150, "90%": 379}, "percent_of_heat_by_frequency_cm-1": {"0 to 50": 11, "50 to 100": 27, "100 to 150": 12, "150 to 200": 12, "200 to 250": 9, "250 to 300": 7, "300 to 350": 7, "350 to 400": 9, "400 to 450": 5, "over 450": 2}, "percent_of_heat_by_branch": {"1": 13, "2": 13, "3": 17, "4": 3, "5": 1, "6": 2, "7 to 30": 51}, "modes_that_carry_the_most_heat": [{"branch": 3, "at": "q = (1/9, 1/9, 1/9)", "equivalent_wavevectors": 8, "frequency_cm-1": 65, "speed_km_per_s": 7.5, "lifetime_ps": 9.9, "percent_of_heat": 9.4}, {"branch": 3, "at": "q = (2/9, 0, 0)", "equivalent_wavevectors": 6, "frequency_cm-1": 72, "speed_km_per_s": 7.0, "lifetime_ps": 6.8, "percent_of_heat": 4.2}, {"branch": 1, "at": "q = (1/9, 1/9, 1/9)", "equivalent_wavevectors": 8, "frequency_cm-1": 38, "speed_km_per_s": 4.3, "lifetime_ps": 8.9, "percent_of_heat": 2.9}, {"branch": 2, "at": "q = (1/9, 1/9, 1/9)", "equivalent_wavevectors": 8, "frequency_cm-1": 38, "speed_km_per_s": 4.3, "lifetime_ps": 8.9, "percent_of_heat": 2.9}, {"branch": 2, "at": "q = (2/9, 0, 0)", "equivalent_wavevectors": 6, "frequency_cm-1": 46, "speed_km_per_s": 4.5, "lifetime_ps": 11, "percent_of_heat": 2.6}, {"branch": 1, "at": "q = (2/9, 0, 0)", "equivalent_wavevectors": 6, "frequency_cm-1": 46, "speed_km_per_s": 4.5, "lifetime_ps": 11, "percent_of_heat": 2.6}, {"branch": 3, "at": "q = (2/9, 2/9, 0)", "equivalent_wavevectors": 12, "frequency_cm-1": 100, "speed_km_per_s": 6.1, "lifetime_ps": 2.8, "percent_of_heat": 2.1}, {"branch": 2, "at": "q = (2/9, 2/9, 0)", "equivalent_wavevectors": 12, "frequency_cm-1": 63, "speed_km_per_s": 4.0, "lifetime_ps": 6.1, "percent_of_heat": 2.0}], "heat_capacity_weighted_anharmonic_linewidth_percent_of_frequency": 5.3, "cubic_forces_at_classical_thermal_displacements_percent_of_harmonic": 20, "four_phonon_percent_of_heat_carrying_phonons_scattering": 20, "tunnelling_percent_of_conductivity": 19}, "structure": {"cell": {"a": 7.702}, "sites": [["Sr", "8c", 0.25, 0.25, 0.25], ["Mn", "4a", 0, 0, 0], ["Ti", "4b", 0.5, 0.5, 0.5], ["O", "24e", 0.2465, 0, 0]], "relaxed_in": "r²SCAN+U (U = 1.7 eV on Mn and 1.4 eV on Ti)", "starting_structure": "a calculated one from the Materials Project"}, "ground_state": {"method": "r²SCAN+U", "program": "dft", "energy_above_hull_meV_per_atom": 0, "magnetic_order": "antiferromagnetic"}, "notes_on_the_results": {"notes": ["The forces are those of the antiferromagnetic state that was calculated, at 0 K. Its spins then have less symmetry than the crystal, so the fit averages the force constants over their domains, and misses the harmonic forces by 1.4%. Heat that the spins carry is left out, and so is their scattering of phonons. That scattering would lower the lattice's part, above all where the spins are disordered. In our test at 300 K, MnF₂, MnO and MnTe, and NiO and Fe₂O₃ with a U, came out at 0.7 to 1.4 times their measured conductivities, but Cr₂O₃ at 3.4 times.", "The conductivity would be 25% higher without four-phonon scattering, and 1% lower in the relaxation-time approximation.", "Our own correction for the longest sound waves, which phono3py's mesh samples poorly, gives 9% of the conductivity.", "The grains' walls are taken to scatter every phonon. The conductivity in grains includes 0.99 W/(m K) of tunnelling, which was calculated again with the walls' scattering added to the modes' widths.", "Tunnelling isn't calculated again for the mean values without four-phonon scattering and with one isotope of each element, but is held at 0.99 W/(m K).", "By the fitted force constants, the lowest optical mode at Γ is 72 cm⁻¹, with 100% of its kinetic energy on O; and the lowest mode of the waves that double the cell, at X, is 107 cm⁻¹, moving the atoms mostly across the wavevector, with 100% of its kinetic energy on O. A mode can be low because its atoms are heavy, so these shares needn't show which atom is held most loosely.", "At 600 K its phonons are strongly damped. Heat then also shifts their frequencies, which is left out, and can change the value by a third or more.", "A separate calculation of its harmonic spectrum, by frozen waves, found no imaginary mode at its own wavevectors.", "The remaining notes are on the crystal's structure and ground state.", "In rougher runs, whose k-points may differ, another magnetic order lies only 1.3 meV per Mn above the one that is given, and has a gap in r²SCAN+U that is about 0.5 eV wider."]}, "run_times": {"this_property": ["Drawing of randomly displaced supercells: 1 s on 4 vCPUs (AMD EPYC).", "r²SCAN+U single point, 30 runs (spin-polarised): from 23 s (60 atoms, 12 k-points) to 1.8 min (100 atoms, 18 k-points) on 16 vCPUs (AMD EPYC), summing to 24 min.", "PBEsol+U single point, 2 runs (20 atoms, spin-polarised): 10 s (36 k-points) and 18 s (245 k-points) on 4 vCPUs (AMD EPYC).", "PBEsol+U relaxation (20 atoms, 36 k-points, spin-polarised, 5 steps): 19 s on 4 vCPUs (AMD EPYC).", "PBEsol+U single point with band energies (20 atoms, 245 k-points, bands at 39 k-points, spin-polarised): 12 s on 16 vCPUs (AMD EPYC).", "PBEsol+U single point with band energies (20 atoms, 245 k-points, bands at 6 k-points, spin-polarised): 23 s on 4 vCPUs (AMD EPYC).", "PBEsol+U DFPT permittivity and Born charges with their ground state (20 atoms, 96 k-points, 245-point k-mesh for the density and further k-points of its own for the field's response, spin-polarised): 99 s on 16 vCPUs (AMD EPYC).", "phono3py and FourPhonon, phonon Boltzmann transport with three-phonon scattering and randomly sampled four-phonon processes, after a fit of force constants to given forces (10 atoms, 729 three-phonon q-points): 53 s on 16 vCPUs (AMD EPYC).", "Together these used 7.1 vCPU-hours."]}}